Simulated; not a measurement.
{"formula": "VMn6Ge", "space_group": "P4/mmm", "property": "optical response and colour of a metal", "method": {"name": "r²SCAN", "program": "dft", "known_error": "In our tests on 21 metals, its reflectance near 633 nm missed the measured one by 4 percentage points in the median, but by 19 to 28 in copper, TiN and AuAl₂, and in an earlier test by 38 in VN."}, "notes": ["The spectrum is that of independent particles, without local fields or spin–orbit coupling. The free electrons' damping isn't calculated, but taken as 0.1 eV. The transitions between bands are smeared by 0.1 eV, and their lifetimes, which would smooth peaks and dips, are left out.", "A reflectance is a flat surface's at normal incidence, and the colour is that of its mirror reflection in daylight. They and ε are means over polarisations. The film is free-standing and has that mean ε, and the sunlight is AM1.5G. The sphere is far smaller than the wavelength, and a value for a range is a mean over photon energy. The dip is the lowest clear local minimum from 390 to 750 nm, and its place is only rough.", "These are the figures of the magnetic order that is given, and can change much with that order. The plasma energy and colour can be far off if the moments are false.", "The lowest plasmon is taken as the first energy at which ε₁ rises through zero with an ε₂ under 2, or under 5 if that zero is sharp. The strongest peak of energy loss can lie far higher. Over 8 eV ε₁ often grazes zero, so the plasmon can be many eV wide, and another zero could have counted. Its energy hasn't been tested against measurement.", "The remaining notes are on the crystal's structure and ground state.", "r²SCAN can give a metal moments that are too large, or that the real one lacks, and can choose the wrong order.", "r²SCAN's large moments on Mn made several metals' volumes over 5% too large in our tests."], "values": {"unscreened_plasma_energy_of_free_electrons_eV": 3.62, "least_unscreened_plasma_energy_over_polarisations_eV": 3.56, "polarisation_of_plasmon_and_onset": "none, as they are those of the mean ε", "lowest_plasmon_eV": 15.2, "interband_onset_eV": null, "reflectance_percent": {"450 nm": 44, "550 nm": 43, "633 nm": 48, "650 nm": 48}, "permittivity_at_633_nm": {"ε1": 2.6, "ε2": 16}, "dip_in_reflectance": {"wavelength_nm": 500, "reflectance_percent": 41}, "interband_ε2": {"0.5 eV": 45, "0.75 eV": 23, "1 eV": 22, "1.25 eV": 23, "1.5 eV": 19, "2 eV": 16, "3 eV": 13, "5 eV": 11}, "colour_CIELAB": {"L*": 72, "a*": 4, "b*": 1, "C*": 4}, "sunlight_absorbed_by_an_opaque_piece_percent": 49, "daylight_through_a_10_nm_film_percent": 32, "width_of_hyperbolic_range_eV": 0.0, "absorption_of_a_small_sphere_in_water_um2_per_um3": {"400 to 700 nm": 14, "700 to 1350 nm": 6.3}, "mean_interband_ε2_from_800_to_2500_nm": 24}, "structure": {"cell": {"a": 4.289, "c": 6.269}, "sites": [["V", "1a", 0, 0, 0], ["Mn", "1b", 0, 0, 0.5], ["Mn", "1c", 0.5, 0.5, 0], ["Mn", "4i", 0, 0.5, 0.2425], ["Ge", "1d", 0.5, 0.5, 0.5]], "relaxed_in": "r²SCAN", "starting_structure": "a calculated one from the Open Quantum Materials Database"}, "ground_state": {"method": "r²SCAN", "program": "dft", "energy_above_hull_meV_per_atom": 36, "magnetic_order": "ferrimagnetic"}, "notes_on_the_results": {"notes": ["The free electrons' plasma energy is 3.62 eV (3.6 across c and 3.7 along c). The mean ε₁ first rises through zero at 0.98 eV, but with an ε₂ of 23 that is too damped to count as a plasmon. The lowest zero that is sharp, or has little loss, is the plasmon at 15.20 eV.", "Up to 8 eV, the mean ε₂ of the transitions between bands has a local peak of 16 at 3.8 eV. It is already over 1 at 0.3 eV, the lowest energy that is looked at, so no onset is given. A clear window, in which it stays under 1 just above the plasmon, is looked for only where the plasmon lies under 5 eV.", "At 633 nm, depending on the polarisation, it reflects 49% across c and 44% along c, a contrast of 5 points.", "The absorption of a small sphere of it in water has no strong, clear peak between 0.5 and 5 eV, but rises to 47 μm² per μm³ by 5 eV. The sphere's plasmon needs ε₁ near −3.5 and a small ε₂.", "From 0.94 eV to 1.16 eV, ε₁ is negative for one polarisation and positive for another, and that is the widest of several such stretches. But to count as hyperbolic it has to be larger in size than ε₂ in both, and no such range is 0.05 eV wide. Within that stretch it comes nearest at 1.01 eV, where ε is 3.2 + 21i across c and −3.7 + 26i along c."]}, "run_times": {"this_property": ["r²SCAN single point with independent-particle optics (8 atoms, 720 k-points, 180-point k-mesh for the optics, 134 bands, k·p interpolation between the k-points, spin-polarised): 2.1 min on 4 vCPUs (AMD EPYC)."]}}